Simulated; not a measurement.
{"formula": "SmCdGa", "space_group": "P-62m", "property": "optical response and colour of a metal", "method": {"name": "r²SCAN", "program": "our DFT code", "known_error": "In our tests on 21 metals, its reflectance near 633 nm missed the measured one by 4 percentage points in the median, but by 19 to 28 in copper, TiN and AuAl₂, and in an earlier test by 38 in VN."}, "notes": ["The spectrum is that of independent particles, without local fields or spin–orbit coupling. The free electrons' damping isn't calculated, but taken as 0.1 eV. The transitions between bands are smeared by 0.1 eV, and their lifetimes, which would smooth peaks and dips, are left out.", "A reflectance is a flat surface's at normal incidence, and the colour is that of its mirror reflection in daylight. They and ε are means over polarisations. The film is free-standing and has that mean ε, and the sunlight is AM1.5G. The sphere is far smaller than the wavelength, and a value for a range is a mean over photon energy. The dip is the lowest clear local minimum from 390 to 750 nm, and its place is only rough.", "The 4f electrons of Sm are held in the core, so every transition from or to them is missing.", "The lowest plasmon is taken as the first energy at which ε₁ rises through zero with an ε₂ under 2, or under 5 if that zero is sharp. The strongest peak of energy loss can lie far higher. Over 8 eV ε₁ often grazes zero, so the plasmon can be many eV wide, and another zero could have counted. Its energy hasn't been tested against measurement.", "The remaining notes are on the crystal's structure and ground state.", "Sm is calculated as trivalent, with its 4f electrons held in the core, so their moment and levels are left out. Its PAW file is pslibrary's, regenerated with an added f projector that was set by agreement with VASP."], "caution": "The crystal's structure or ground state is in some doubt; see the notes after the results.", "structure": {"cell": {"a": 7.317, "c": 4.44}, "sites": [["Sm", "3f", 0.4217, 0, 0], ["Cd", "3g", 0.7521, 0, 0.5], ["Ga", "1a", 0, 0, 0], ["Ga", "2d", "1/3", "2/3", 0.5]], "relaxed_in": "r²SCAN", "starting_structure": "a calculated one from the Materials Project"}, "values": {"unscreened_plasma_energy_of_free_electrons_eV": 1.53, "least_unscreened_plasma_energy_over_polarisations_eV": 1.09, "polarisation_of_plasmon_and_onset": "along c", "lowest_plasmon_eV": 12.24, "interband_onset_eV": null, "reflectance_percent": {"450 nm": 57, "550 nm": 57, "633 nm": 53, "650 nm": 53}, "permittivity_at_633_nm": {"ε1": 7.3, "ε2": 25}, "dip_in_reflectance": {"wavelength_nm": 670, "reflectance_percent": 53}, "interband_ε2": {"0.5 eV": 27, "0.75 eV": 36, "1 eV": 38, "1.25 eV": 34, "1.5 eV": 31, "2 eV": 25, "3 eV": 16, "5 eV": 7.5}, "colour_CIELAB": {"L*": 80, "a*": -3, "b*": -1, "C*": 3}, "sunlight_absorbed_by_an_opaque_piece_percent": 43, "daylight_through_a_10_nm_film_percent": 16, "width_of_hyperbolic_range_eV": 0.0, "absorption_of_a_small_sphere_in_water_um2_per_um3": {"400 to 700 nm": 12, "700 to 1350 nm": 3.9}, "mean_interband_ε2_from_800_to_2500_nm": 34}, "ground_state": {"method": "r²SCAN", "program": "our DFT code", "energy_above_hull_meV_per_atom": 0, "magnetic_order_without_4f_moments": "none"}, "notes_on_the_results": {"notes": ["The free electrons' plasma energy is 1.53 eV (1.1 across c and 2.2 along c). The plasmon is given for light polarised along c, where the crystal conducts best. That polarisation's ε₁ first rises through zero at 0.27 eV, but with an ε₂ of 51 that is too damped to count as a plasmon. The lowest zero that is sharp, or has little loss, is the plasmon at 12.24 eV.", "Up to 8 eV, the mean ε₂ of the transitions between bands has a local peak of 40 at 0.9 eV. For light polarised along c, the ε₂ of the transitions between bands is already over 1 at 0.3 eV, the lowest energy that is looked at, so no onset is given. A clear window, in which it stays under 1 just above the plasmon, is looked for only where the plasmon lies under 5 eV.", "At 633 nm, depending on the polarisation, it reflects 54% across c and 51% along c, a contrast of 3 points.", "The absorption of a small sphere of it in water has no strong, clear peak between 0.5 and 5 eV, but rises to 71 μm² per μm³ by 5 eV. The sphere's plasmon needs ε₁ near −3.5 and a small ε₂.", "From 2.84 eV to 2.89 eV, ε₁ is negative for one polarisation and positive for another. But to count as hyperbolic it has to be larger in size than ε₂ in both, and no such range is 0.05 eV wide. Within that stretch it comes nearest at 2.88 eV, where ε is −7.3 + 18i across c and 0.07 + 16i along c.", "The remaining notes are on the crystal's structure and ground state.", "Only estimates put some other structures of this formula higher, so one may still be lower. They rest partly on a stored DFT result in VASP's r²SCAN, shifted by a fit to the scale of our DFT code's r²SCAN, and partly on a structure that a learned potential relaxed, and DFT didn't."]}, "run_times": {"this_property": ["Our DFT code, r²SCAN single point with independent-particle optics (9 atoms, 360 k-points, 74 empty bands): 42 min on 4 vCPUs (AMD EPYC)."]}}